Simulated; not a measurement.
{"material": "amorphous B₅₆Al₄₄ oxide", "family": "silicate glasses and oxynitrides", "design": {"base": "B", "second": "Al", "second_percent": 44, "third": null, "third_percent": 0, "fourth": null, "fourth_percent": 0, "nitrogen": 0}, "nominal_atomic_percent": {"Al": 17.6, "B": 22.4, "O": 60.0}, "method": "One cell of this glass, which learned potentials quenched from the melt and DFT then relaxed. One cell's values scatter about the glass's. Springs kept the hot anions from pairing. So fast a quench leaves more disorder than a real glass has, and the composition may really crystallise or unmix. VASP then calculated the cells in r²SCAN+rVV10 at one k-point, without spin. A cell counts as relaxed if no force is over 0.15 eV/Å. A learned potential proposes how the ions follow a strain or a field, and directions in which it slides are pinned. That can leave one cell's modulus a fifth too high. The moduli are Voigt's averages, an upper bound. Neighbours are counted within 1.32 times the cation's usual distance to its three nearest anions, and their means are over the cations. The mean bond length averages each kind of bond's median. The formation energy is from the elements' crystals and molecules, whose runs had their own cutoff and k-meshes, with no correction. The electrons' responses are plain r²SCAN's. The spectrum is of independent electrons on a finer mesh, with the empty bands raised by HSE06's shift. Tauc's line is fitted where α is 30,000 to 200,000 per cm, and no gap is given where it ends well below the cells' lowest transitions. The index is at 633 nm, from ε∞ in a finite field, with that spectrum's dispersion.", "check_against_measurements": {"summary": "Against measurements on dense films and bulk glasses of oxides and oxynitrides, this method's mean error, and its root-mean-square error in a change, were: density 1% low and 5% (45 cases); Young's modulus 18% low and 21% (29 cases); index 1% high and 3% (34 cases); dielectric constant κ 3% low and 37% (76 cases); Tauc gap 13% low and 23% (31 cases, and 1 with no value). Over amorphous materials of all sorts, they were 1% high and 2% for 50 bond lengths, and 1% high and 13% for 53 coordination numbers. No formation energy or thermal conductivity was compared.", "properties": {"density": {"bar": "met", "least_change_taken_as_resolved": "12%"}, "Young's modulus": {"bar": "missed, with an error in a change of 21% (23% among films), against a bar of 11% and 64% for predicting no change", "least_change_taken_as_resolved": "26%"}, "refractive index": {"bar": "missed, with an error in a change of 4.1% among films, against a bar of 3.5% and 19% for predicting no change", "least_change_taken_as_resolved": "7%"}, "dielectric constant κ": {"bar": "missed, with an error in a change of 37% (45% among films), against a bar of 15% and 90% for predicting no change", "least_change_taken_as_resolved": "57%"}, "Tauc gap": {"bar": "missed, with an error in a change of 23%, against a bar of 9% and 39% for predicting no change", "least_change_taken_as_resolved": "26%"}, "mean bond length": {"bar": "missed, with an error in a change of 2.7% among films, against a bar of 2% and 22% for predicting no change", "least_change_taken_as_resolved": "4%"}, "mean coordination number": {"bar": "missed, with an error in a change of 13% (15% among films), against a bar of 10% and 69% for predicting no change", "least_change_taken_as_resolved": "17%"}}}, "atoms_in_the_cell": {"Al": 18, "B": 22, "O": 60}, "density_g_per_cm3": 2.525, "youngs_modulus_gpa": 82.014, "mean_coordination": 3.8, "mean_bond_length_angstrom": 1.618, "formation_energy_ev_per_atom": -2.816, "static_dielectric_constant": 5.48, "refractive_index": 1.575, "tauc_gap_ev": 6.968, "bulk_modulus_gpa": 67.078, "shear_modulus_gpa": 31.636, "electronic_dielectric_constant": 2.45, "hse06_gap_between_levels_at_gamma_ev": 6.23, "failures": [], "structure_from_the_learned_potential": {"cubic_cell_side_angstrom": 10.296, "positions_angstrom": {"Al": [[9.036, 3.434, 3.157], [9.438, 7.469, 9.176], [3.688, 8.155, 1.145], [7.554, 0.586, 3.905], [9.594, 4.482, 0.079], [4.913, 9.226, 9.112], [7.522, 0.391, 9.301], [4.979, 6.554, 8.542], [7.859, 5.662, 4.272], [0.386, 4.795, 7.689], [7.93, 6.205, 7.216], [6.527, 9.006, 1.415], [2.479, 2.637, 6.819], [1.657, 3.789, 2.028], [5.653, 3.858, 7.862], [2.743, 10.001, 5.03], [0.038, 1.064, 2.756], [5.12, 9.352, 3.581]], "B": [[1.593, 7.259, 2.931], [7.025, 8.455, 7.597], [8.916, 2.802, 8.052], [10.091, 10.021, 5.25], [6.464, 2.663, 10.246], [3.345, 7.242, 4.517], [1.277, 9.306, 8.939], [10.217, 2.82, 5.729], [3.182, 4.979, 7.144], [6.967, 8.107, 5.049], [6.794, 2.175, 5.689], [8.526, 2.019, 1.249], [6.041, 3.469, 3.91], [9.993, 0.18, 10.258], [3.14, 0.175, 7.676], [7.718, 6.662, 0.779], [3.854, 4.91, 3.759], [8.276, 0.43, 6.885], [10.186, 5.881, 2.428], [1.775, 3.184, 9.587], [2.811, 0.054, 2.301], [5.856, 4.882, 0.33]], "O": [[8.951, 9.74, 9.818], [4.131, 6.127, 4.391], [7.832, 7.894, 1.263], [8.631, 3.648, 9.04], [6.491, 10.253, 2.628], [0.74, 8.096, 9.138], [4.778, 3.893, 3.933], [7.141, 4.172, 3.559], [5.111, 8.213, 2.194], [2.752, 4.638, 3.066], [9.849, 3.265, 7.102], [1.511, 0.225, 2.532], [0.81, 4.255, 9.349], [1.192, 2.41, 5.623], [9.443, 10.069, 6.465], [3.361, 9.884, 1.168], [9.634, 6.125, 7.963], [9.391, 0.058, 4.058], [9.741, 1.146, 0.956], [0.519, 5.096, 1.475], [0.231, 7.144, 2.736], [0.943, 0.076, 9.767], [8.379, 1.745, 2.692], [4.956, 5.044, 9.636], [7.613, 1.066, 5.764], [2.192, 3.039, 0.556], [6.342, 5.532, 7.743], [7.104, 7.205, 4.07], [7.44, 1.688, 0.34], [2.007, 7.205, 4.239], [3.972, 3.798, 7.074], [3.865, 8.492, 4.863], [2.105, 2.447, 8.509], [8.489, 1.48, 8.015], [7.421, 7.828, 6.323], [8.876, 6.166, 0.141], [2.163, 9.539, 7.912], [4.201, 0.322, 8.449], [5.988, 2.52, 9.015], [8.409, 5.36, 5.822], [6.23, 9.742, 10.13], [0.493, 2.776, 2.871], [5.625, 8.188, 7.863], [4.23, 7.76, 9.83], [7.821, 7.665, 8.512], [9.244, 2.935, 4.854], [3.125, 0.85, 6.415], [2.426, 7.333, 1.899], [6.422, 9.351, 4.829], [6.556, 5.953, 0.839], [6.283, 2.133, 4.369], [6.552, 3.101, 6.556], [8.852, 3.409, 1.274], [1.082, 9.7, 5.168], [9.213, 5.268, 3.16], [6.165, 3.638, 0.842], [1.883, 4.64, 6.803], [3.595, 6.166, 7.525], [7.308, 9.897, 7.663], [3.644, 0.189, 3.5]]}}, "structure_relaxed_by_dft": {"cubic_cell_side_angstrom": 10.344, "positions_angstrom": {"Al": [[9.111, 3.467, 3.141], [9.537, 7.394, 9.125], [3.618, 8.502, 1.137], [7.75, 0.741, 3.851], [9.663, 4.513, 0.012], [4.974, 9.332, 9.111], [7.581, 0.393, 9.332], [4.943, 6.58, 8.78], [7.948, 5.665, 4.296], [0.373, 4.735, 7.673], [7.884, 6.111, 7.296], [6.574, 9.069, 1.459], [2.454, 2.601, 6.807], [1.695, 3.831, 1.987], [5.677, 3.777, 7.79], [2.576, 10.181, 4.809], [0.191, 1.12, 2.804], [5.129, 9.311, 3.69]], "B": [[1.403, 7.448, 2.811], [7.068, 8.387, 7.689], [8.895, 2.789, 8.03], [10.118, 10.044, 5.288], [6.509, 2.731, 10.317], [3.12, 7.258, 4.366], [1.314, 9.317, 8.944], [10.209, 2.769, 5.714], [3.179, 4.939, 7.263], [6.837, 7.972, 5.18], [6.718, 2.073, 5.616], [8.637, 2.046, 1.21], [6.156, 3.534, 3.853], [10.122, 0.154, 10.332], [3.16, 0.155, 7.574], [7.891, 6.713, 0.834], [3.916, 4.97, 3.719], [8.195, 0.359, 6.868], [10.234, 5.917, 2.402], [1.749, 3.142, 9.592], [3.088, 0.324, 2.491], [5.995, 4.989, 0.606]], "O": [[9.051, 9.904, 9.793], [4.018, 6.21, 4.362], [7.884, 7.996, 1.167], [8.667, 3.645, 9.029], [6.71, 10.077, 2.891], [0.728, 8.114, 9.035], [4.939, 4.061, 3.973], [7.287, 4.189, 3.499], [5.073, 8.371, 2.144], [2.911, 4.59, 2.931], [9.856, 3.223, 7.08], [1.8, 0.431, 3.043], [0.801, 4.237, 9.341], [1.147, 2.398, 5.605], [9.387, 10.106, 6.452], [3.414, 10.267, 1.272], [9.649, 6.049, 7.932], [9.525, 0.158, 4.052], [9.892, 1.089, 1.036], [0.565, 5.143, 1.47], [0.059, 7.253, 2.524], [1.044, 10.298, 9.913], [8.424, 1.818, 2.623], [5.029, 5.439, 10.155], [7.466, 0.895, 5.702], [2.135, 2.999, 0.524], [6.296, 5.445, 7.923], [7.16, 7.186, 4.121], [7.543, 1.74, 0.282], [1.798, 7.036, 4.064], [3.967, 3.756, 7.124], [3.518, 8.567, 4.564], [2.068, 2.408, 8.505], [8.385, 1.491, 7.948], [7.433, 7.72, 6.426], [9.023, 6.218, 0.118], [2.166, 9.632, 7.925], [4.291, 0.3, 8.265], [5.968, 2.637, 9.104], [8.272, 5.233, 5.886], [6.258, 9.858, 10.215], [0.532, 2.845, 2.882], [5.684, 8.12, 8.039], [4.085, 8.027, 9.879], [7.893, 7.631, 8.598], [9.223, 2.822, 4.831], [3.042, 0.859, 6.329], [2.247, 7.863, 1.881], [6.014, 9.024, 5.147], [6.931, 5.825, 1.179], [6.36, 2.171, 4.26], [6.495, 2.968, 6.516], [9.003, 3.425, 1.216], [1.02, 9.61, 5.285], [9.388, 5.276, 3.268], [6.197, 3.635, 0.93], [1.892, 4.619, 6.822], [3.575, 6.072, 7.794], [7.317, 9.861, 7.718], [3.973, 0.384, 3.602]]}}, "run_times": ["melt and quench on the learned potential PET-MAD-S 1.6 (with VASP's single points, to correct its pressure), 6 runs (100 atoms): 2,994 to 9,668 s each on 4 vCPUs (AMD EPYC, Intel Xeon).", "r²SCAN+rVV10 relaxation in VASP, 6 runs (100 atoms): 191 to 781 s each on 16 vCPUs (AMD EPYC, Intel Xeon).", "r²SCAN response to a field in VASP, 4 runs (100 atoms): 663 to 998 s each on 16 vCPUs (AMD EPYC, Intel Xeon).", "r²SCAN+rVV10 force constants in VASP, 4 runs (100 atoms): 390 to 548 s each on 16 vCPUs (AMD EPYC, Intel Xeon).", "r²SCAN+rVV10 elastic constants in VASP, 6 runs (100 atoms): 517 to 1,057 s each on 16 vCPUs (AMD EPYC, Intel Xeon).", "HSE06 levels in VASP, 4 runs (100 atoms): 92 to 132 s each on 16 vCPUs (AMD EPYC, Intel Xeon).", "r²SCAN optical spectrum in VASP, 4 runs (100 atoms): 354 to 891 s each on 16 vCPUs (AMD EPYC, Intel Xeon)."]}